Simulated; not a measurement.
{"formula": "C24H38N4NiO4P2S4", "space_group": "P-1", "property": "electric field gradients and quadrupole couplings", "method": {"name": "r²SCAN+rVV10", "program": "our DFT code", "known_error": "In our tests on 74 crystals, none a known magnet or with a U, 83 quadrupole couplings lay typically 10% from the measured ones, but small ones can be far off, and in four salts with nearly degenerate d orbitals Fe's Mössbauer splittings were mostly 1.6 to 3 times too large."}, "notes": ["The gradients are for atoms at rest. Vzz is the tensor's principal value of largest size. A coupling is the size of eQVzz/h, for the isotope's tabulated quadrupole moment Q (Stone, IAEA, INDC(NDS)-0833, 2021). A site's number counts its element's sites in the structure's order.", "The gradient at Ni is less sure than the known error says. In our repeats of gradients over 0.3 × 10²¹ V/m² that passed our other checks, our DFT code's and VASP's sizes differed by over a quarter at 17 of 48 sites of Ni and 12 of 44 of Ir, against 4% of all others.", "The gradients are those of the magnetic state, whose order, uneven filling of the orbitals or slight distortion can give a site a gradient or an asymmetry that the structure's symmetry forbids. Where it makes a site's atoms differ, the largest is given. An NQR line leaves out the hyperfine field of that order, which would split it.", "Our tests had no ²H, and no ¹⁴N in a molecule. Where water or a CH₃, NH₃ or NH₄ group turns, a measured coupling is an average, and can be far smaller.", "The remaining notes are on the crystal's structure and ground state.", "Without a U, the gap in r²SCAN+rVV10 of a compound with moments on an open d shell can be several times too narrow.", "r²SCAN+rVV10 can choose the wrong magnetic order, or give one to a crystal that really has none."], "caution": "Some of these results are doubtful; see the notes after them.", "values": {"sites": {"N1": {"Vzz_1e21_V_per_m2": -6.76, "asymmetry": 0.26, "Vzz_axis": "at 59° to its shortest bond (to C)", "isotope": "14N", "quadrupole_coupling_size_MHz": 3.34, "highest_NQR_line_MHz": 2.72}, "N2": {"Vzz_1e21_V_per_m2": -10.5, "asymmetry": 0.03, "Vzz_axis": "at 41° to its shortest bond (to C)", "isotope": "14N", "quadrupole_coupling_size_MHz": 5.17, "highest_NQR_line_MHz": 3.92}, "H1": {"Vzz_1e21_V_per_m2": 2.77, "asymmetry": 0.02, "isotope": "2H", "quadrupole_coupling_size_MHz": 0.192, "highest_NQR_line_MHz": 0.145}, "H2": {"Vzz_1e21_V_per_m2": 2.83, "asymmetry": 0.08, "isotope": "2H", "quadrupole_coupling_size_MHz": 0.195, "highest_NQR_line_MHz": 0.15}, "H3": {"Vzz_1e21_V_per_m2": 2.83, "asymmetry": 0.03, "isotope": "2H", "quadrupole_coupling_size_MHz": 0.196, "highest_NQR_line_MHz": 0.148}, "H4": {"Vzz_1e21_V_per_m2": 2.72, "asymmetry": 0.07, "isotope": "2H", "quadrupole_coupling_size_MHz": 0.188, "highest_NQR_line_MHz": 0.144}, "H5": {"Vzz_1e21_V_per_m2": 2.85, "asymmetry": 0.03, "isotope": "2H", "quadrupole_coupling_size_MHz": 0.197, "highest_NQR_line_MHz": 0.149}, "H6": {"Vzz_1e21_V_per_m2": 2.84, "asymmetry": 0.02, "isotope": "2H", "quadrupole_coupling_size_MHz": 0.197, "highest_NQR_line_MHz": 0.148}, "H7": {"Vzz_1e21_V_per_m2": 2.75, "asymmetry": 0.03, "isotope": "2H", "quadrupole_coupling_size_MHz": 0.19, "highest_NQR_line_MHz": 0.144}, "H8": {"Vzz_1e21_V_per_m2": 2.57, "asymmetry": 0.07, "isotope": "2H", "quadrupole_coupling_size_MHz": 0.178, "highest_NQR_line_MHz": 0.136}, "H9": {"Vzz_1e21_V_per_m2": 2.59, "asymmetry": 0.09, "isotope": "2H", "quadrupole_coupling_size_MHz": 0.179, "highest_NQR_line_MHz": 0.138}, "H10": {"Vzz_1e21_V_per_m2": 2.85, "asymmetry": 0.08, "isotope": "2H", "quadrupole_coupling_size_MHz": 0.197, "highest_NQR_line_MHz": 0.152}, "H11": {"Vzz_1e21_V_per_m2": 2.65, "asymmetry": 0.04, "isotope": "2H", "quadrupole_coupling_size_MHz": 0.183, "highest_NQR_line_MHz": 0.139}, "H12": {"Vzz_1e21_V_per_m2": 2.81, "asymmetry": 0.03, "isotope": "2H", "quadrupole_coupling_size_MHz": 0.194, "highest_NQR_line_MHz": 0.147}, "H13": {"Vzz_1e21_V_per_m2": 2.78, "asymmetry": 0.02, "isotope": "2H", "quadrupole_coupling_size_MHz": 0.192, "highest_NQR_line_MHz": 0.145}, "H14": {"Vzz_1e21_V_per_m2": 2.78, "asymmetry": 0.03, "isotope": "2H", "quadrupole_coupling_size_MHz": 0.192, "highest_NQR_line_MHz": 0.145}, "H15": {"Vzz_1e21_V_per_m2": 2.79, "asymmetry": 0.03, "isotope": "2H", "quadrupole_coupling_size_MHz": 0.193, "highest_NQR_line_MHz": 0.146}, "H16": {"Vzz_1e21_V_per_m2": 2.89, "asymmetry": 0.05, "isotope": "2H", "quadrupole_coupling_size_MHz": 0.2, "highest_NQR_line_MHz": 0.152}, "H17": {"Vzz_1e21_V_per_m2": 2.82, "asymmetry": 0.03, "isotope": "2H", "quadrupole_coupling_size_MHz": 0.195, "highest_NQR_line_MHz": 0.147}, "H18": {"Vzz_1e21_V_per_m2": 2.82, "asymmetry": 0.02, "isotope": "2H", "quadrupole_coupling_size_MHz": 0.195, "highest_NQR_line_MHz": 0.147}, "H19": {"Vzz_1e21_V_per_m2": 2.78, "asymmetry": 0.02, "isotope": "2H", "quadrupole_coupling_size_MHz": 0.192, "highest_NQR_line_MHz": 0.145}, "Ni": {"Vzz_1e21_V_per_m2": -3.51, "asymmetry": 0.48, "isotope": "61Ni", "quadrupole_coupling_size_MHz": 13.7, "highest_NQR_line_MHz": 7.13}, "C1": {"Vzz_1e21_V_per_m2": 3.08, "asymmetry": 0.8}, "C2": {"Vzz_1e21_V_per_m2": 0.68, "asymmetry": 0.62}, "C3": {"Vzz_1e21_V_per_m2": 3.07, "asymmetry": 0.09}, "C4": {"Vzz_1e21_V_per_m2": 5.29, "asymmetry": 0.11}, "C5": {"Vzz_1e21_V_per_m2": 3.22, "asymmetry": 0.85}, "C6": {"Vzz_1e21_V_per_m2": 0.74, "asymmetry": 0.55}, "C7": {"Vzz_1e21_V_per_m2": 3.32, "asymmetry": 0.31}, "C8": {"Vzz_1e21_V_per_m2": 0.61, "asymmetry": 0.28}, "C9": {"Vzz_1e21_V_per_m2": 4.99, "asymmetry": 0.1}, "C10": {"Vzz_1e21_V_per_m2": 2.97, "asymmetry": 0.1}, "C11": {"Vzz_1e21_V_per_m2": 3.57, "asymmetry": 0.16}, "C12": {"Vzz_1e21_V_per_m2": 0.58, "asymmetry": 0.83}, "P": {"Vzz_1e21_V_per_m2": -3.34, "asymmetry": 0.73}, "O1": {"Vzz_1e21_V_per_m2": 15.4, "asymmetry": 0.66, "isotope": "17O", "quadrupole_coupling_size_MHz": 9.52, "highest_NQR_line_MHz": 2.67}, "O2": {"Vzz_1e21_V_per_m2": 14.7, "asymmetry": 0.76, "isotope": "17O", "quadrupole_coupling_size_MHz": 9.12, "highest_NQR_line_MHz": 2.51}, "S1": {"Vzz_1e21_V_per_m2": 16.6, "asymmetry": 0.48, "isotope": "33S", "quadrupole_coupling_size_MHz": 27.9, "highest_NQR_line_MHz": 14.5}, "S2": {"Vzz_1e21_V_per_m2": 16.1, "asymmetry": 0.5, "isotope": "33S", "quadrupole_coupling_size_MHz": 27.0, "highest_NQR_line_MHz": 14.1}}}, "structure": {"cell": {"a": 8.47, "b": 8.676, "c": 11.058, "alpha": 88.52, "beta": 81.5, "gamma": 89.47}, "sites": [["N", "2i", 0.1298, 0.1625, 0.8877], ["N", "2i", 0.4756, 0.4397, 0.5402], ["H", "2i", -0.0062, 0.7806, 0.5235], ["H", "2i", 0.0322, 0.6642, 0.0616], ["H", "2i", 0.0145, 0.6964, 0.3772], ["H", "2i", 0.1038, 0.53, 0.7898], ["H", "2i", 0.1468, 0.6427, 0.4805], ["H", "2i", 0.1585, 0.4763, 0.2395], ["H", "2i", 0.1971, 0.9797, 0.5654], ["H", "2i", 0.2752, 0.8226, 0.3182], ["H", "2i", 0.2878, 0.2973, 0.0846], ["H", "2i", 0.3053, 0.0049, 0.8274], ["H", "2i", 0.3079, 0.5949, 0.6211], ["H", "2i", 0.3329, 0.4798, 0.3098], ["H", "2i", 0.3589, 0.8511, 0.5233], ["H", "2i", 0.3352, 0.5611, 0.1609], ["H", "2i", 0.3546, 0.0336, 0.4477], ["H", "2i", 0.4507, 0.1803, 0.6689], ["H", "2i", 0.4251, 0.6209, 0.9148], ["H", "2i", 0.4333, 0.7142, 0.7694], ["H", "2i", 0.4558, 0.8224, 0.8999], ["Ni", "1a", 0, 0, 0], ["C", "2i", 0.0761, 0.307, 0.878], ["C", "2i", 0.0792, 0.7388, 0.4477], ["C", "2i", 0.1516, 0.414, 0.7946], ["C", "2i", 0.1922, 0.8658, 0.3956], ["C", "2i", 0.2644, 0.1218, 0.8152], ["C", "2i", 0.2812, 0.9378, 0.4888], ["C", "2i", 0.2871, 0.3696, 0.7149], ["C", "2i", 0.2883, 0.4668, 0.223], ["C", "2i", 0.3388, 0.3126, 0.169], ["C", "2i", 0.3455, 0.2198, 0.7277], ["C", "2i", 0.3581, 0.4784, 0.6214], ["C", "2i", 0.4828, 0.7129, 0.8551], ["P", "2i", 0.1469, 0.0737, 0.22], ["O", "2i", 0.0934, 0.9851, 0.3461], ["O", "2i", 0.2723, 0.1931, 0.2577], ["S", "2i", 0.0425, 0.8178, 0.8293], ["S", "2i", 0.2462, 0.9346, 0.0894]], "relaxed_in": "r²SCAN+rVV10", "starting_structure": "a measured one from the Crystallography Open Database"}, "ground_state": {"method": "r²SCAN+rVV10", "program": "our DFT code", "energy_above_hull_meV_per_atom": 173, "magnetic_order": "ferromagnetic", "kind_of_order_is_decided_in_this_method": false}, "notes_on_the_results": {"notes": ["By Löwdin's projections, N1's p orbital along the axis of Vzz holds 1.55 electrons, and the two across it 1.18 each on average; N2's p orbital along the axis of Vzz holds 1.56 electrons, and the two across it 1.08 each on average. These counts move charge from anions to cations, so they compare only between sites with like neighbours, and to about 0.03 electron. In our tests such counts followed large changes of a gradient, but not always those of about 10%.", "Where the asymmetry is near 1, Vzz's sign and axis say little.", "The remaining notes are on the crystal's structure and ground state.", "The magnetic order is undecided, since the lowest states are too close to rank with confidence. The spins lie 8.5 Å or more apart and hardly couple, so they would be paramagnetic at all but the lowest temperatures."]}, "run_times": {"this_property": ["Our DFT code, r²SCAN+rVV10 single point with electric field gradients (77 atoms, 64 k-points, spin-polarised): 2.1 min on 16 vCPUs (AMD EPYC).", "Our DFT code, r²SCAN+rVV10 single point (77 atoms, 64 k-points, spin-polarised): 3.1 min on 16 vCPUs (AMD EPYC).", "Together these used 84 vCPU-minutes."]}}